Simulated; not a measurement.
{"series": "Hyperfine couplings: oxygen vacancies in amorphous In–Ga–Zn oxide (In:Ga:Zn = 5:1:3)", "what_changes": "the site", "about": "These values are gathered from the members' own records, and the series may have further members that aren't given here. A pair of members is compared in the methods that have both. The methods disagree on it if two put it in opposite orders, each by more than any stated margin, and it's otherwise too close to tell if one is within that margin. Signs are counted likewise. A percentage is null where the mean size is within the margin. Agreement between methods doesn't show that they're right.", "quantities": [{"quantity": "the standard deviation of the whole ESR pattern at charge +1, in mT", "methods_and_checks": ["Plane-wave PAW DFT in VASP 6.6.1, with the potentials In_d, Ga_d_GW, Zn, O and H, at 450 eV, in a periodic amorphous cell of about 72 metal atoms, made self-consistent at the one k-point (¼, ¼, ¼). Each run begins with a rough one in PBEsol, which in a charged cell gives a BRMIX warning, as it starts from neutral atoms. Every run is a single point at a structure that r²SCAN relaxed in our DFT code, in a cell that a learned potential had quenched. A defect's structure is a minimum from a search about one site. It needn't be the lowest there, nor its charge the stable one. The cell has one defect for about 100 O, and a uniform background cancels any charge. Its O are matched to the perfect film's by the least movement, which also names any vacant site, and a distance from the defect is from the nearest of that site and its H. r²SCAN and LAK are meta-GGAs, and HSE06 is a screened hybrid. A hyperfine coupling, as ESR or ENDOR sees it, is between the cell's one unpaired electron and a nucleus, with the atoms at rest, scalar relativity and no spin–orbit coupling. It has an isotropic (Fermi contact) part and a dipolar one, and its principal values include both. The core's polarisation is included for O, and left out for the metals. The nuclear g-factors are 5.586 for ¹H, −0.758 for ¹⁷O, 1.231 for ¹¹⁵In, 1.344 for ⁶⁹Ga and 0.350 for ⁶⁷Zn, from PySCF's table. An atom's spin is that within its own sphere, so the atoms' spins add up to less than one, and H's small sphere holds only about 37% of a neutral H atom's. The spread is the share of the atoms over which the spin lies, by the participation ratio of their spins' sizes. The pattern's standard deviation is that in field of all the ESR lines together, resolved splittings included, from the couplings of all the cell's In, Ga and H, taken as those isotopes, over all directions, at a g of 2 and in a much greater field. It isn't one line's width, and where one nucleus gives most of it, ESR may see separate lines. In, Ga and Zn count as bonded to O within 2.65, 2.35 and 2.5 Å, and to H within 2.45, 2.2 and 2.25, and H to O within 1.3. Such a form is almost never the stable one, and many sites have none. Of about 2,100, 99% lay over the mean of the two neighbouring charges in HSE06, and a neutral H atom by 1.7 to 3.2 eV. In eight small radicals in r²SCAN, each element's largest principal values were on average within 3% of those of PySCF with all electrons. In another, whose spin lies in a p orbital of O, r²SCAN's isotropic part there was 50% too large, and HSE06's 4%. At a Zn with spin in its d shell, the core's term that is left out can exceed the isotropic coupling. In six defects' cells in r²SCAN, four k-points moved the largest isotropic coupling by at most 3%, though in three the gap closed, so a larger cell, which wasn't tried, might not hold the electron so. LAK's and HSE06's values are at r²SCAN's structure, and would differ at their own. No second code has repeated a film. Against the largest principal values at ten nuclei, of interstitial Zn in ZnSe, H in CaF₂, muonium in MgO and the radicals ZnH, GaO and InO, HSE06's median miss was 5%, with eight within 30%, which passes our bars of 15% and three quarters. r²SCAN's was 5%, and LAK's 6%. But the only Ga and In among them, in GaO and InO, were 46 and 68% too small in HSE06, 30 and 44% in r²SCAN, and 10 and 12% in LAK. We found no measured coupling of a vacancy, or in a film."], "members": [{"member": "cell 1, site 108", "note": "Its form is shallow in r²SCAN, and may ionise in a larger cell. Its form relaxes to another structure in HSE06.", "r²SCAN": 91.7, "LAK": 78.2, "HSE06": 96.9}, {"member": "cell 1, site 118", "note": "Its form is shallow in r²SCAN, and may ionise in a larger cell.", "r²SCAN": 63.4, "LAK": 54.4, "HSE06": 73.2}, {"member": "cell 2, site 113", "r²SCAN": 52.3, "LAK": 55.6, "HSE06": 56.5}, {"member": "cell 2, site 135", "note": "Its form is shallow in r²SCAN, and may ionise in a larger cell. Its form relaxes to another structure in HSE06, and ionises.", "r²SCAN": 141.8, "LAK": 131.8, "HSE06": 153.0}, {"member": "cell 2, site 151", "r²SCAN": 37.2, "LAK": 37.6, "HSE06": 37.1}, {"member": "cell 3, site 125", "note": "Its form is shallow in r²SCAN, and may ionise in a larger cell.", "r²SCAN": 350.4, "LAK": 369.2, "HSE06": 369.2}, {"member": "cell 4, site 110", "note": "Its form is shallow in r²SCAN, and may ionise in a larger cell.", "r²SCAN": 252.1, "LAK": 251.4, "HSE06": 265.6}, {"member": "cell 4, site 84", "note": "Its form is shallow in r²SCAN, and may ionise in a larger cell.", "r²SCAN": 24.3, "LAK": 18.7, "HSE06": 22.6}, {"member": "cell 5, site 160", "note": "Its form is shallow in r²SCAN, and may ionise in a larger cell.", "r²SCAN": 412.1, "LAK": 425.2, "HSE06": 455.2}, {"member": "cell 5, site 82", "note": "Its form is shallow in r²SCAN, and may ionise in a larger cell.", "r²SCAN": 198.1, "LAK": 185.8, "HSE06": 214.4}, {"member": "cell 5, site 83", "note": "Its form is shallow in r²SCAN, and may ionise in a larger cell.", "r²SCAN": 48.2, "LAK": 48.9, "HSE06": 49.8}, {"member": "cell 6, site 122", "note": "Its form is shallow in r²SCAN, and may ionise in a larger cell. Its form relaxes to another structure in HSE06.", "r²SCAN": 151.8, "LAK": 142.4, "HSE06": 167.3}, {"member": "cell 6, site 130", "note": "Its form is shallow in r²SCAN, and may ionise in a larger cell.", "r²SCAN": 371.5, "LAK": 388.1, "HSE06": 403.1}, {"member": "cell 6, site 78", "note": "Its form is shallow in r²SCAN, and may ionise in a larger cell. Its form lies over another that a wider search found at its site.", "r²SCAN": 163.4, "LAK": 155.8, "HSE06": 185.7}, {"member": "cell 6, site 78, from a later search", "note": "Its form is shallow in r²SCAN, and may ionise in a larger cell.", "r²SCAN": 158.2, "LAK": 151.5, "HSE06": 181.2}], "agreement": {"margin": 1.0, "all methods": {"on_each_member's_sign": {"agree": 15, "disagree": 0}, "on_each_pair's_order": {"agree": 104, "disagree": 1}}, "LAK against r²SCAN": {"on_each_member's_sign": {"agree": 15, "disagree": 0}, "on_each_pair's_order": {"agree": 104, "disagree": 1}, "mean_difference": -1.46, "mean_absolute_difference_as_percent_of_the_mean_size": 5.1, "mean_absolute_difference_in_changes_between_members_as_percent_of_their_mean_size": 8.1}, "HSE06 against r²SCAN": {"on_each_member's_sign": {"agree": 15, "disagree": 0}, "on_each_pair's_order": {"agree": 105, "disagree": 0}, "mean_difference": 14.3, "mean_absolute_difference_as_percent_of_the_mean_size": 8.7, "mean_absolute_difference_in_changes_between_members_as_percent_of_their_mean_size": 9.8}}}, {"quantity": "⁶⁹Ga's isotropic coupling at the metal with the most spin at charge +1, in MHz", "methods_and_checks": ["Plane-wave PAW DFT in VASP 6.6.1, with the potentials In_d, Ga_d_GW, Zn, O and H, at 450 eV, in a periodic amorphous cell of about 72 metal atoms, made self-consistent at the one k-point (¼, ¼, ¼). Each run begins with a rough one in PBEsol, which in a charged cell gives a BRMIX warning, as it starts from neutral atoms. Every run is a single point at a structure that r²SCAN relaxed in our DFT code, in a cell that a learned potential had quenched. A defect's structure is a minimum from a search about one site. It needn't be the lowest there, nor its charge the stable one. The cell has one defect for about 100 O, and a uniform background cancels any charge. Its O are matched to the perfect film's by the least movement, which also names any vacant site, and a distance from the defect is from the nearest of that site and its H. r²SCAN and LAK are meta-GGAs, and HSE06 is a screened hybrid. A hyperfine coupling, as ESR or ENDOR sees it, is between the cell's one unpaired electron and a nucleus, with the atoms at rest, scalar relativity and no spin–orbit coupling. It has an isotropic (Fermi contact) part and a dipolar one, and its principal values include both. The core's polarisation is included for O, and left out for the metals. The nuclear g-factors are 5.586 for ¹H, −0.758 for ¹⁷O, 1.231 for ¹¹⁵In, 1.344 for ⁶⁹Ga and 0.350 for ⁶⁷Zn, from PySCF's table. An atom's spin is that within its own sphere, so the atoms' spins add up to less than one, and H's small sphere holds only about 37% of a neutral H atom's. The spread is the share of the atoms over which the spin lies, by the participation ratio of their spins' sizes. The pattern's standard deviation is that in field of all the ESR lines together, resolved splittings included, from the couplings of all the cell's In, Ga and H, taken as those isotopes, over all directions, at a g of 2 and in a much greater field. It isn't one line's width, and where one nucleus gives most of it, ESR may see separate lines. In, Ga and Zn count as bonded to O within 2.65, 2.35 and 2.5 Å, and to H within 2.45, 2.2 and 2.25, and H to O within 1.3. Such a form is almost never the stable one, and many sites have none. Of about 2,100, 99% lay over the mean of the two neighbouring charges in HSE06, and a neutral H atom by 1.7 to 3.2 eV. In eight small radicals in r²SCAN, each element's largest principal values were on average within 3% of those of PySCF with all electrons. In another, whose spin lies in a p orbital of O, r²SCAN's isotropic part there was 50% too large, and HSE06's 4%. At a Zn with spin in its d shell, the core's term that is left out can exceed the isotropic coupling. In six defects' cells in r²SCAN, four k-points moved the largest isotropic coupling by at most 3%, though in three the gap closed, so a larger cell, which wasn't tried, might not hold the electron so. LAK's and HSE06's values are at r²SCAN's structure, and would differ at their own. No second code has repeated a film. Against the largest principal values at ten nuclei, of interstitial Zn in ZnSe, H in CaF₂, muonium in MgO and the radicals ZnH, GaO and InO, HSE06's median miss was 5%, with eight within 30%, which passes our bars of 15% and three quarters. r²SCAN's was 5%, and LAK's 6%. But the only Ga and In among them, in GaO and InO, were 46 and 68% too small in HSE06, 30 and 44% in r²SCAN, and 10 and 12% in LAK. We found no measured coupling of a vacancy, or in a film."], "members": [{"member": "cell 1, site 108, Ga 41 (3 O)", "note": "Its form is shallow in r²SCAN, and may ionise in a larger cell. Its form relaxes to another structure in HSE06.", "r²SCAN": 578.0, "LAK": 585.0, "HSE06": 579.0}, {"member": "cell 2, site 113, Ga 45 (3 O)", "r²SCAN": 1294.0, "LAK": 1380.0, "HSE06": 1403.0}, {"member": "cell 2, site 151, Ga 43 (3 O)", "r²SCAN": 903.0, "LAK": 918.0, "HSE06": 904.0}, {"member": "cell 5, site 83, Ga 47 (3 O)", "note": "Its form is shallow in r²SCAN, and may ionise in a larger cell.", "r²SCAN": 1157.0, "LAK": 1181.0, "HSE06": 1205.0}], "agreement": {"margin": 10.0, "all methods": {"on_each_member's_sign": {"agree": 4, "disagree": 0}, "on_each_pair's_order": {"agree": 6, "disagree": 0}}, "LAK against r²SCAN": {"on_each_member's_sign": {"agree": 4, "disagree": 0}, "on_each_pair's_order": {"agree": 6, "disagree": 0}, "mean_difference": 33.0, "mean_absolute_difference_as_percent_of_the_mean_size": 3.4, "mean_absolute_difference_in_changes_between_members_as_percent_of_their_mean_size": 10.2}, "HSE06 against r²SCAN": {"on_each_member's_sign": {"agree": 4, "disagree": 0}, "on_each_pair's_order": {"agree": 6, "disagree": 0}, "mean_difference": 39.8, "mean_absolute_difference_as_percent_of_the_mean_size": 4.0, "mean_absolute_difference_in_changes_between_members_as_percent_of_their_mean_size": 15.4}}}, {"quantity": "⁶⁷Zn's isotropic coupling at the metal with the most spin at charge +1, in MHz", "methods_and_checks": ["Plane-wave PAW DFT in VASP 6.6.1, with the potentials In_d, Ga_d_GW, Zn, O and H, at 450 eV, in a periodic amorphous cell of about 72 metal atoms, made self-consistent at the one k-point (¼, ¼, ¼). Each run begins with a rough one in PBEsol, which in a charged cell gives a BRMIX warning, as it starts from neutral atoms. Every run is a single point at a structure that r²SCAN relaxed in our DFT code, in a cell that a learned potential had quenched. A defect's structure is a minimum from a search about one site. It needn't be the lowest there, nor its charge the stable one. The cell has one defect for about 100 O, and a uniform background cancels any charge. Its O are matched to the perfect film's by the least movement, which also names any vacant site, and a distance from the defect is from the nearest of that site and its H. r²SCAN and LAK are meta-GGAs, and HSE06 is a screened hybrid. A hyperfine coupling, as ESR or ENDOR sees it, is between the cell's one unpaired electron and a nucleus, with the atoms at rest, scalar relativity and no spin–orbit coupling. It has an isotropic (Fermi contact) part and a dipolar one, and its principal values include both. The core's polarisation is included for O, and left out for the metals. The nuclear g-factors are 5.586 for ¹H, −0.758 for ¹⁷O, 1.231 for ¹¹⁵In, 1.344 for ⁶⁹Ga and 0.350 for ⁶⁷Zn, from PySCF's table. An atom's spin is that within its own sphere, so the atoms' spins add up to less than one, and H's small sphere holds only about 37% of a neutral H atom's. The spread is the share of the atoms over which the spin lies, by the participation ratio of their spins' sizes. The pattern's standard deviation is that in field of all the ESR lines together, resolved splittings included, from the couplings of all the cell's In, Ga and H, taken as those isotopes, over all directions, at a g of 2 and in a much greater field. It isn't one line's width, and where one nucleus gives most of it, ESR may see separate lines. In, Ga and Zn count as bonded to O within 2.65, 2.35 and 2.5 Å, and to H within 2.45, 2.2 and 2.25, and H to O within 1.3. Such a form is almost never the stable one, and many sites have none. Of about 2,100, 99% lay over the mean of the two neighbouring charges in HSE06, and a neutral H atom by 1.7 to 3.2 eV. In eight small radicals in r²SCAN, each element's largest principal values were on average within 3% of those of PySCF with all electrons. In another, whose spin lies in a p orbital of O, r²SCAN's isotropic part there was 50% too large, and HSE06's 4%. At a Zn with spin in its d shell, the core's term that is left out can exceed the isotropic coupling. In six defects' cells in r²SCAN, four k-points moved the largest isotropic coupling by at most 3%, though in three the gap closed, so a larger cell, which wasn't tried, might not hold the electron so. LAK's and HSE06's values are at r²SCAN's structure, and would differ at their own. No second code has repeated a film. Against the largest principal values at ten nuclei, of interstitial Zn in ZnSe, H in CaF₂, muonium in MgO and the radicals ZnH, GaO and InO, HSE06's median miss was 5%, with eight within 30%, which passes our bars of 15% and three quarters. r²SCAN's was 5%, and LAK's 6%. But the only Ga and In among them, in GaO and InO, were 46 and 68% too small in HSE06, 30 and 44% in r²SCAN, and 10 and 12% in LAK. We found no measured coupling of a vacancy, or in a film."], "members": [{"member": "cell 1, site 118, Zn 59 (3 O)", "note": "Its form is shallow in r²SCAN, and may ionise in a larger cell.", "r²SCAN": 386.0, "LAK": 401.0, "HSE06": 393.0}, {"member": "cell 4, site 84, Zn 68 (3 O)", "note": "Its form is shallow in r²SCAN, and may ionise in a larger cell.", "r²SCAN": 368.0, "LAK": 374.0, "HSE06": 365.0}, {"member": "cell 6, site 78, Zn 67 (3 O)", "note": "Its form is shallow in r²SCAN, and may ionise in a larger cell. Its form lies over another that a wider search found at its site.", "r²SCAN": 246.0, "LAK": 261.0, "HSE06": 253.0}, {"member": "cell 6, site 78, from a later search, Zn 67 (3 O)", "note": "Its form is shallow in r²SCAN, and may ionise in a larger cell.", "r²SCAN": 239.0, "LAK": 258.0, "HSE06": 249.0}], "agreement": {"margin": 10.0, "all methods": {"on_each_member's_sign": {"agree": 4, "disagree": 0}, "on_each_pair's_order": {"agree": 5, "disagree": 0, "too_close_to_tell": 1}}, "LAK against r²SCAN": {"on_each_member's_sign": {"agree": 4, "disagree": 0}, "on_each_pair's_order": {"agree": 5, "disagree": 0, "too_close_to_tell": 1}, "mean_difference": 13.8, "mean_absolute_difference_as_percent_of_the_mean_size": 4.4, "mean_absolute_difference_in_changes_between_members_as_percent_of_their_mean_size": 6.9}, "HSE06 against r²SCAN": {"on_each_member's_sign": {"agree": 4, "disagree": 0}, "on_each_pair's_order": {"agree": 5, "disagree": 0, "too_close_to_tell": 1}, "mean_difference": 5.25, "mean_absolute_difference_as_percent_of_the_mean_size": 2.2, "mean_absolute_difference_in_changes_between_members_as_percent_of_their_mean_size": 6.9}}}, {"quantity": "¹¹⁵In's isotropic coupling at the metal with the most spin at charge +1, in MHz", "methods_and_checks": ["Plane-wave PAW DFT in VASP 6.6.1, with the potentials In_d, Ga_d_GW, Zn, O and H, at 450 eV, in a periodic amorphous cell of about 72 metal atoms, made self-consistent at the one k-point (¼, ¼, ¼). Each run begins with a rough one in PBEsol, which in a charged cell gives a BRMIX warning, as it starts from neutral atoms. Every run is a single point at a structure that r²SCAN relaxed in our DFT code, in a cell that a learned potential had quenched. A defect's structure is a minimum from a search about one site. It needn't be the lowest there, nor its charge the stable one. The cell has one defect for about 100 O, and a uniform background cancels any charge. Its O are matched to the perfect film's by the least movement, which also names any vacant site, and a distance from the defect is from the nearest of that site and its H. r²SCAN and LAK are meta-GGAs, and HSE06 is a screened hybrid. A hyperfine coupling, as ESR or ENDOR sees it, is between the cell's one unpaired electron and a nucleus, with the atoms at rest, scalar relativity and no spin–orbit coupling. It has an isotropic (Fermi contact) part and a dipolar one, and its principal values include both. The core's polarisation is included for O, and left out for the metals. The nuclear g-factors are 5.586 for ¹H, −0.758 for ¹⁷O, 1.231 for ¹¹⁵In, 1.344 for ⁶⁹Ga and 0.350 for ⁶⁷Zn, from PySCF's table. An atom's spin is that within its own sphere, so the atoms' spins add up to less than one, and H's small sphere holds only about 37% of a neutral H atom's. The spread is the share of the atoms over which the spin lies, by the participation ratio of their spins' sizes. The pattern's standard deviation is that in field of all the ESR lines together, resolved splittings included, from the couplings of all the cell's In, Ga and H, taken as those isotopes, over all directions, at a g of 2 and in a much greater field. It isn't one line's width, and where one nucleus gives most of it, ESR may see separate lines. In, Ga and Zn count as bonded to O within 2.65, 2.35 and 2.5 Å, and to H within 2.45, 2.2 and 2.25, and H to O within 1.3. Such a form is almost never the stable one, and many sites have none. Of about 2,100, 99% lay over the mean of the two neighbouring charges in HSE06, and a neutral H atom by 1.7 to 3.2 eV. In eight small radicals in r²SCAN, each element's largest principal values were on average within 3% of those of PySCF with all electrons. In another, whose spin lies in a p orbital of O, r²SCAN's isotropic part there was 50% too large, and HSE06's 4%. At a Zn with spin in its d shell, the core's term that is left out can exceed the isotropic coupling. In six defects' cells in r²SCAN, four k-points moved the largest isotropic coupling by at most 3%, though in three the gap closed, so a larger cell, which wasn't tried, might not hold the electron so. LAK's and HSE06's values are at r²SCAN's structure, and would differ at their own. No second code has repeated a film. Against the largest principal values at ten nuclei, of interstitial Zn in ZnSe, H in CaF₂, muonium in MgO and the radicals ZnH, GaO and InO, HSE06's median miss was 5%, with eight within 30%, which passes our bars of 15% and three quarters. r²SCAN's was 5%, and LAK's 6%. But the only Ga and In among them, in GaO and InO, were 46 and 68% too small in HSE06, 30 and 44% in r²SCAN, and 10 and 12% in LAK. We found no measured coupling of a vacancy, or in a film."], "members": [{"member": "cell 2, site 135, In 31 (4 O)", "note": "Its form is shallow in r²SCAN, and may ionise in a larger cell. Its form relaxes to another structure in HSE06, and ionises.", "r²SCAN": 796.0, "LAK": 755.0, "HSE06": 863.0}, {"member": "cell 3, site 125, In 24 (4 O)", "note": "Its form is shallow in r²SCAN, and may ionise in a larger cell.", "r²SCAN": 3403.0, "LAK": 3591.0, "HSE06": 3587.0}, {"member": "cell 4, site 110, In 37 (4 O)", "note": "Its form is shallow in r²SCAN, and may ionise in a larger cell.", "r²SCAN": 2403.0, "LAK": 2412.0, "HSE06": 2534.0}, {"member": "cell 5, site 160, In 14 (5 O)", "note": "Its form is shallow in r²SCAN, and may ionise in a larger cell.", "r²SCAN": 4007.0, "LAK": 4137.0, "HSE06": 4430.0}, {"member": "cell 5, site 82, In 24 (5 O)", "note": "Its form is shallow in r²SCAN, and may ionise in a larger cell.", "r²SCAN": 1451.0, "LAK": 1383.0, "HSE06": 1583.0}, {"member": "cell 6, site 122, In 16 (5 O)", "note": "Its form is shallow in r²SCAN, and may ionise in a larger cell. Its form relaxes to another structure in HSE06.", "r²SCAN": 1452.0, "LAK": 1370.0, "HSE06": 1602.0}, {"member": "cell 6, site 130, In 12 (4 O)", "note": "Its form is shallow in r²SCAN, and may ionise in a larger cell.", "r²SCAN": 3608.0, "LAK": 3775.0, "HSE06": 3918.0}], "agreement": {"margin": 10.0, "all methods": {"on_each_member's_sign": {"agree": 7, "disagree": 0}, "on_each_pair's_order": {"agree": 20, "disagree": 1}}, "LAK against r²SCAN": {"on_each_member's_sign": {"agree": 7, "disagree": 0}, "on_each_pair's_order": {"agree": 20, "disagree": 0, "too_close_to_tell": 1}, "mean_difference": 43.3, "mean_absolute_difference_as_percent_of_the_mean_size": 4.0, "mean_absolute_difference_in_changes_between_members_as_percent_of_their_mean_size": 9.1}, "HSE06 against r²SCAN": {"on_each_member's_sign": {"agree": 7, "disagree": 0}, "on_each_pair's_order": {"agree": 20, "disagree": 0, "too_close_to_tell": 1}, "mean_difference": 200.0, "mean_absolute_difference_as_percent_of_the_mean_size": 8.2, "mean_absolute_difference_in_changes_between_members_as_percent_of_their_mean_size": 9.3}}}]}